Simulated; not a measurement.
{"formula": "Na3SiS3", "space_group": "P2_1/c", "property": "electric field gradients and quadrupole couplings", "method": {"name": "r²SCAN", "program": "dft", "known_error": "In our tests on 74 crystals, 83 quadrupole couplings of various elements lay typically 10% from the measured ones, and within 25% four times in five, though small ones can be far off."}, "notes": ["The gradients are for atoms at rest. Vzz is the tensor's principal value of largest size. A coupling is the size of eQVzz/h, for the isotope's tabulated quadrupole moment Q (Stone, IAEA, INDC(NDS)-0833, 2021). A site's number counts its element's sites in the structure's order.", "The remaining notes are on the crystal's structure and ground state.", "The gap in r²SCAN is typically 20 to 30% too narrow, by our tests."], "values": {"sites": {"Na1": {"Vzz_1e21_V_per_m2": 0.89, "asymmetry": 0.7, "Vzz_axis": "at 82° to its shortest bond (to S)", "isotope": "23Na", "quadrupole_coupling_size_MHz": 2.24, "highest_NQR_line_MHz": 1.21}, "Na2": {"Vzz_1e21_V_per_m2": 0.46, "asymmetry": 0.52, "Vzz_axis": "at 53° to its shortest bond (to S)", "isotope": "23Na", "quadrupole_coupling_size_MHz": 1.16, "highest_NQR_line_MHz": 0.608}, "Na3": {"Vzz_1e21_V_per_m2": -1.31, "asymmetry": 0.47, "Vzz_axis": "towards a neighbouring S", "isotope": "23Na", "quadrupole_coupling_size_MHz": 3.29, "highest_NQR_line_MHz": 1.7}, "Si": {"Vzz_1e21_V_per_m2": -2.95, "asymmetry": 0.15}, "S1": {"Vzz_1e21_V_per_m2": 10.2, "asymmetry": 0.18, "isotope": "33S", "quadrupole_coupling_size_MHz": 17.1, "highest_NQR_line_MHz": 8.58}, "S2": {"Vzz_1e21_V_per_m2": 10.2, "asymmetry": 0.08, "isotope": "33S", "quadrupole_coupling_size_MHz": 17.1, "highest_NQR_line_MHz": 8.57}, "S3": {"Vzz_1e21_V_per_m2": 9.62, "asymmetry": 0.18, "isotope": "33S", "quadrupole_coupling_size_MHz": 16.1, "highest_NQR_line_MHz": 8.11}}}, "structure": {"cell": {"a": 7.939, "b": 11.151, "c": 7.761, "beta": 118.13}, "sites": [["Na", "4e", 0.0006, 0.1692, 0.0169], ["Na", "4e", 0.2277, 0.5628, 0.222], ["Na", "4e", 0.4657, 0.2217, 0.7656], ["Si", "4e", 0.3413, 0.5088, 0.8778], ["S", "4e", 0.1714, 0.1172, 0.434], ["S", "4e", 0.2529, 0.6887, 0.8866], ["S", "4e", 0.3344, 0.028, 0.1056]], "relaxed_in": "r²SCAN", "starting_structure": "a guess, made by putting other elements into another crystal's structure, and relaxing or resizing it with learned potentials"}, "ground_state": {"method": "r²SCAN", "program": "dft", "energy_above_hull_meV_per_atom": 0, "magnetic_order": "none"}, "run_times": {"this_property": ["r²SCAN single point with electric field gradients (28 atoms, 90 k-points): 11 s on 16 vCPUs (Intel Xeon)."]}}